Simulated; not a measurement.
{"reaction": "ZnH(NHtBu) → ZnH(NH2) + Me2C=CH2", "what": "Loss of an alkene from NHtBu in (tert-butylamido)hydridozinc, in the gas", "ligands": {"NHtBu": "tert-butylamido", "NH2": "amido"}, "about": "Each species is calculated as one uncharged molecule in vacuum, in its lowest form found, whatever its form in a real solid, liquid or vapour. Molecules are chosen to fill series, and some have never been made.", "series": ["Loss of an alkene from NHtBu in MH(NHtBu), in the gas", "Loss of an alkene from X in ZnHX, in the gas", "Loss of an alkene from NHtBu in Zn(NHtBu)Z, in the gas"], "method": {"program": "The DFT code, in Gaussian basis sets, with all electrons and scalar relativity (X2C).", "structures": "Shapes, conformers and spins were searched with the learned potential OrbMol-v2. The lowest few of each spin were then relaxed in PBE0-D3(BJ), which also gave the harmonic vibrations. That used x2c-TZVPPall on C and H, and the energies' basis on other atoms.", "energies": "Single points on those structures, each with a search for lower electronic states, in x2c-TZVPPall (quadruple zeta from K on) with added diffuse functions, and with no counterpoise correction. Open shells are unrestricted, and so is a singlet where that lowers it. Each species has the spin that is lowest in ωB97M-V, which is the main method. ωB97M(2) is a double hybrid.", "CCSD(T)": "On restricted Hartree–Fock orbitals, in x2c-TZVPPall, plus MP2's change on going to x2c-QZVPPall with added diffuse functions. Hf to Hg instead have cc-pwCVTZ-PP and cc-pwCVQZ-PP, with core potentials. The valence is correlated, with any shells just under it, and the rest is frozen. It isn't extrapolated to a complete basis.", "thermal_terms": "An ideal gas at 1 bar, of rigid rotors with PBE0-D3(BJ)'s unscaled harmonic vibrations. The entropy of modes under about 100 cm⁻¹ is damped by Grimme's formula. Only one conformer counts, so entropies and free energies of floppy molecules are rough. All the methods share these terms, and the spin–orbit shift.", "charges_and_bond_orders": "Intrinsic charges and spin populations come from the DFT code's own form of intrinsic atomic orbitals, and bond orders are Wiberg–Mayer indices in similar orbitals.", "spin_orbit_coupling": "Only degenerate radicals' first-order lowering is counted, from their PBE0 orbitals, or for a free atom from the DFT code's built-in PBE atom."}, "check_against_measurements": "This kind of step is unchecked, as the check had no such case. On 16 measured enthalpies of reductive elimination (of H2, CH4, SiH4 or a halogen, mostly from groups 13 and 14), ωB97M-V is off by a mean of 11 kJ/mol (3.7%), and passes the marks that were set beforehand.", "check_of_the_search": "Of 139 random reactions that were searched again, with 2.5 times the effort and other random starts, 0 of 263 species and 2 of 32 saddles came out over 4 kJ/mol lower. The largest fall in a barrier was 41 kJ/mol (13%). The reaction enthalpies moved by a mean of 0.1 kJ/mol (0.04%). That leaves out 1 whose repeat hadn't ended.", "products_less_reactants": {"enthalpy_at_298_K_kJ_per_mol": {"ωB97M-V": 60.3, "PBE0-D3(BJ)": 66.8, "r²SCAN-D4": 62.3, "ωB97M(2)": 66.6, "CCSD(T)": 68.8}, "agreement": "The 5 values agree on its sign. They span 8 kJ/mol, or 14% of ωB97M-V's.", "its_parts_kJ_per_mol": {"ωB97M-V electronic energy": 70.3, "spin–orbit shift": 0.0, "PBE0-D3(BJ) zero-point energy": -13.4, "heating to 298 K": 3.5}, "PBE0-D3(BJ)_entropy_at_298_K_J_per_mol_K": 172, "ωB97M-V_Gibbs_energy_at_1_bar_kJ_per_mol": {"298 K": 9, "500 K": -27, "700 K": -62}, "D3(BJ)_dispersion's_part_of_PBE0's_value_kJ_per_mol": 12.9}, "barrier": {"path": "One step, in the reactant's spin, in which a hydrogen moves from the alkyl group's second carbon to the ligand's donor atom, whose bond to that group breaks. No other mechanism was searched, and one may be faster.", "search": "It's the lowest found in 24 tries with the learned potential OrbMol-v2, refined in PBE0-D3(BJ). Only the potential's own saddle, which lies close by, was followed downhill to both sides.", "check_against_measurements": "This kind of step is unchecked, as the check had no such case. A check on 9 measured activation energies (of β-hydride elimination from alkyls of B, Al and Ga, and of the decay of SiH4, Si2H6 and GeH4) missed its marks, as only 5 gave a saddle in PBE0. With ωB97M-V added for such saddles, 9 of the same cases give one, and ωB97M-V is off by a mean of 10 kJ/mol (6.3%), and most on Si2H6, whose saddle lies under its products. Its changes between like molecules are 83% off, and too few are clear for a verdict.", "from_the_separate_reactants_to_the_saddle_without_tunnelling": {"enthalpy_at_298_K_kJ_per_mol": {"ωB97M-V": 273.3, "PBE0-D3(BJ)": 261.7, "r²SCAN-D4": 258.6, "ωB97M(2)": 277.7, "CCSD(T)": 273.9}, "agreement": "The 5 values agree on its sign. They span 19 kJ/mol, or 7% of ωB97M-V's.", "its_parts_kJ_per_mol": {"ωB97M-V electronic energy": 290.4, "spin–orbit shift": 0.0, "PBE0-D3(BJ) zero-point energy": -16.6, "heating to 298 K": -0.6}, "PBE0-D3(BJ)_entropy_at_298_K_J_per_mol_K": 0, "ωB97M-V_Gibbs_energy_at_1_bar_kJ_per_mol": {"298 K": 273, "500 K": 273, "700 K": 273}, "D3(BJ)_dispersion's_part_of_PBE0's_value_kJ_per_mol": -1.5}, "saddle_in_PBE0-D3(BJ)": {"imaginary_wavenumber_cm⁻¹": 1075, "breaking": [{"bond": "C–H", "length_Å": 1.712, "order": 0.29}, {"bond": "N–C", "length_Å": 1.587, "order": 0.82}], "forming": [{"bond": "N–H", "length_Å": 1.135, "order": 0.58}], "moving_hydrogen's_intrinsic_charge_e": 0.29, "centre's_intrinsic_charge_e": 1.13, "atoms_Å": "Zn 0.000 0.000 0.000; H -1.192 -0.834 -0.399; C 2.589 0.824 2.722; C 2.679 0.232 1.326; C 3.888 0.567 0.518; C 2.358 -1.251 1.322; N 1.580 0.929 0.418; H 2.823 1.891 2.699; H 3.328 0.343 3.363; H 1.605 0.693 3.183; H 4.506 -0.285 0.241; H 4.486 1.383 0.923; H 2.454 1.018 -0.301; H 3.107 -1.794 1.898; H 2.388 -1.645 0.301; H 1.379 -1.475 1.766; H 1.439 1.878 0.759"}}, "rates": {"method": "Transition-state theory for this one path, with no tunnelling or recrossing. It's capped where the step or its reverse would outrun the collisions of hard spheres 5 Å across. It's the forward rate alone, in the high-pressure limit, so a small molecule at a reactor's pressure can be far slower, and a surface far faster. The rates aren't checked against measurements, and an error of 10 kJ/mol changes one 8-fold at 300 °C. The methods share their entropies, whose error can be tenfold too, and isn't in the spread.", "200 °C": {"log10_of_the_rate_per_s": {"ωB97M-V": -17.2, "PBE0-D3(BJ)": -15.9, "r²SCAN-D4": -15.6, "ωB97M(2)": -17.7, "CCSD(T)": -17.3}, "spread_across_methods_in_powers_of_ten": 2.1, "in_ωB97M-V": {"set_by": "the saddle", "ΔH_kJ_per_mol": 273, "log10_of_the_prefactor_of_exp(−ΔH/RT)_per_s": 13.0}}, "300 °C": {"log10_of_the_rate_per_s": {"ωB97M-V": -11.8, "PBE0-D3(BJ)": -10.8, "r²SCAN-D4": -10.5, "ωB97M(2)": -12.2, "CCSD(T)": -11.9}, "spread_across_methods_in_powers_of_ten": 1.7, "in_ωB97M-V": {"set_by": "the saddle", "ΔH_kJ_per_mol": 273, "log10_of_the_prefactor_of_exp(−ΔH/RT)_per_s": 13.1}}, "400 °C": {"log10_of_the_rate_per_s": {"ωB97M-V": -8.1, "PBE0-D3(BJ)": -7.2, "r²SCAN-D4": -6.9, "ωB97M(2)": -8.4, "CCSD(T)": -8.1}, "spread_across_methods_in_powers_of_ten": 1.5, "in_ωB97M-V": {"set_by": "the saddle", "ΔH_kJ_per_mol": 273, "log10_of_the_prefactor_of_exp(−ΔH/RT)_per_s": 13.1}}}, "species": [{"species": "ZnH(NHtBu)", "name": "(tert-butylamido)hydridozinc", "formula": "C4H11NZn", "spin": "singlet", "starts_relaxed": {"by the learned potential": 32, "by DFT, until clearly higher": 1}, "in_PBE0-D3(BJ)": {"bonds_to_the_centre": [{"ligand": "H", "count": 1, "distances_Å": {"Zn–H": 1.503}, "bond_order": 0.63, "relaxed_force_constant_N_per_m": 238, "ligand's_intrinsic_charge_e": -0.47}, {"ligand": "NHtBu", "count": 1, "distances_Å": {"Zn–N": 1.801}, "bond_order": 0.47, "relaxed_force_constant_N_per_m": 351, "ligand's_intrinsic_charge_e": -0.71}], "angles_degrees": {"H–Zn–N": [179]}, "centre's_charge_e": {"intrinsic": 1.18, "Bader": 0.88}, "dipole_moment_D": 0.68, "highest_filled_level_eV": -6.12, "orbital_gap_eV": 5.8, "zero_point_energy_kJ_per_mol": 377.7, "entropy_at_298_K_J_per_mol_K": 378, "strongest_harmonic_infrared_bands_[cm⁻¹,km/mol]": [[512, 49], [1263, 114], [2018, 123], [3036, 47], [3125, 104]], "atoms_Å": "Zn 0.000 0.000 0.000; H -1.247 -0.648 -0.535; C 2.810 0.664 2.682; C 2.639 0.175 1.242; C 3.903 0.500 0.445; C 2.421 -1.332 1.247; N 1.483 0.805 0.630; H 2.944 1.749 2.700; H 3.682 0.210 3.160; H 1.923 0.425 3.270; H 4.789 0.044 0.893; H 4.062 1.580 0.410; H 3.804 0.141 -0.581; H 3.266 -1.853 1.700; H 2.307 -1.709 0.226; H 1.526 -1.591 1.822; H 1.572 1.809 0.598"}}, {"species": "ZnH(NH2)", "name": "amidohydridozinc", "formula": "H3NZn", "spin": "singlet", "starts_relaxed": {"by the learned potential": 24, "by DFT, until clearly higher": 3}, "in_PBE0-D3(BJ)": {"bonds_to_the_centre": [{"ligand": "H", "count": 1, "distances_Å": {"Zn–H": 1.504}, "bond_order": 0.63, "relaxed_force_constant_N_per_m": 237, "ligand's_intrinsic_charge_e": -0.47}, {"ligand": "NH2", "count": 1, "distances_Å": {"Zn–N": 1.805}, "bond_order": 0.48, "relaxed_force_constant_N_per_m": 298, "ligand's_intrinsic_charge_e": -0.7}], "angles_degrees": {"H–Zn–N": [176]}, "centre's_charge_e": {"intrinsic": 1.17, "Bader": 0.88}, "dipole_moment_D": 0.82, "highest_filled_level_eV": -6.85, "orbital_gap_eV": 6.47, "zero_point_energy_kJ_per_mol": 81.0, "entropy_at_298_K_J_per_mol_K": 260, "strongest_harmonic_infrared_bands_[cm⁻¹,km/mol]": [[325, 147], [466, 45], [504, 46], [731, 54], [2018, 108]], "atoms_Å": "Zn 0.000 0.000 0.000; H -0.321 0.316 -1.435; N 0.294 -0.316 1.753; H 0.136 -1.237 2.132; H 1.101 0.083 2.208"}}, {"species": "Me2C=CH2", "name": "isobutene", "formula": "C4H8", "smiles": "C=C(C)C", "spin": "singlet"}], "run_times": ["search over shapes, conformers and spins, with the learned potential OrbMol-v2, 3 runs (5 to 17 atoms): 18 to 116 s each on 4 vCPUs (AMD EPYC, Intel Xeon).", "PBE0-D3(BJ) relaxations and vibrations, in the DFT code (17 atoms): 117 s on 8 vCPUs (AMD EPYC).", "single points in four functionals, with PBE0's charges and bond orders, in the DFT code, 2 runs (17 atoms): 108 to 112 s each on 8 vCPUs (AMD EPYC).", "PBE0-D3(BJ) relaxations and vibrations, in the DFT code, 2 runs (5 to 12 atoms): 16 to 99 s each on 4 vCPUs (AMD EPYC).", "single points in four functionals, with PBE0's charges and bond orders, in the DFT code, 2 runs (5 to 12 atoms): 47 to 53 s each on 4 vCPUs (AMD EPYC).", "CCSD(T) in a triple-zeta basis, and MP2 in a quadruple-zeta one, in the DFT code, 2 runs (17 atoms): 296 to 358 s each on 16 vCPUs (AMD EPYC).", "CCSD(T) in a triple-zeta basis, and MP2 in a quadruple-zeta one, in the DFT code (5 atoms): 15 s on 4 vCPUs (AMD EPYC).", "CCSD(T) in a triple-zeta basis, and MP2 in a quadruple-zeta one, in the DFT code (12 atoms): 16 s on 8 vCPUs (AMD EPYC).", "search for the saddle point, with the learned potential OrbMol-v2 (17 atoms): 213 s on 4 vCPUs (AMD EPYC).", "PBE0-D3(BJ) saddle search and vibrations, in the DFT code (17 atoms): 114 s on 8 vCPUs (AMD EPYC)."]}